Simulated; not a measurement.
{"reaction": "[Zn(H₂O)₆]²⁺ + C₃H₆NO₂⁻ ⇌ [Zn(C₃H₆NO₂)(H₂O)₄]⁺ + 2 H₂O", "what": "Binding of C₃H₆NO₂⁻, to give Zn(II) with 1 × L-alaninate, at a net charge of +1", "ligand": {"name": "L-alaninate", "as_a_neutral_molecule": "C₃H₇NO₂", "SMILES_without_its_movable_protons,_and_with_its_donors_numbered": "[NH2:1][C@@H](C)C([O-:2])=[O:3]"}, "about": "An equilibrium in water at 25 °C and infinite dilution, of the sort that decides what wet etches, cleans and polishes dissolve and keep in solution. A complex here has one central atom, and is given in its lowest form found, with whatever number of bound waters that has. Ions and ligands are crossed to fill series, so many of these species would really precipitate, polymerise or react further, or form too slowly to be seen, and none of that is considered.", "series": ["Binding of C₃H₆NO₂⁻, to give M(II) with 1 × L-alaninate, at a net charge of +1", "Binding of L, with a charge of −1, to give Zn(II) with 1 × L, at a net charge of +1", "Binding of C₃H₆NO₂⁻, to give Zn(II) with n × L-alaninate, at a net charge of +2 − n"], "method": {"solvent": "There are two models of the water, both inside a continuum. The fuller one gives each solute 12 explicit outer waters, beyond any that are bound to its centre. The other has no outer waters. The continuum has no hydrogen bonds, and hydrates small or highly charged ions too weakly, so without outer waters a reaction that neutralises charge is often too favourable by many powers of ten.", "structures": "The learned potential OrbMol-v2, with a cheap continuum and corrections from DFT, searched the number of bound waters, the donors, the protons' places, the shape and the conformation. The lowest forms were then relaxed in B3LYP-D4 by PySCF, in C-PCM water with SMD's radii, with def2-SVP on H to F, def2-TZVP on heavier atoms (less the main groups' f functions), and diffuse functions on N, chalcogens and halogens. They were ranked by their free energy in ωB97M-V, the main method, less 8 kJ/mol for each bound water, which is our estimate of its gain from outer waters. The lowest was given outer waters, as were any close second and any likely form with one or two more bound waters, which may last only among outer ones. The lowest of those was then taken, by that method and the potential's vibrations, or by DFT's own where those were in doubt. It's used in every method. The model with no outer waters uses the form from which that cluster was begun, which needn't be its own lowest. Except under its clusters, a species is described below as it is with no outer waters.", "outer_waters": "The learned potential searched about 250 arrangements of the outer waters on that form, and B3LYP-D4 relaxed the whole of the likeliest cluster in which the solute keeps its protons and ligands. Its vibrations are from one-sided differences of DFT's forces, less the potential's estimate of their anharmonic error. A solute X has the chemical potential of X(H₂O)₁₂, less that of (H₂O)₁₂ at a twelfth of the liquid's concentration. One minimum so stands for the liquid's many arrangements. Bound waters may come off as it relaxes, which leaves more than 12 outer ones, and those further ones are subtracted at water's own chemical potential. The solute's conformation isn't searched again among the waters, so it may keep an inner hydrogen bond that they would really open. A free ligand, or an ion with only water's ligands, usually has the mean of two or three independent searches. Any CCSD(T) value with outer waters is ωB97M-V's, plus what CCSD(T) changes in the reaction without them, in which each proton is for this counted as H₃O⁺ less H₂O. There is none if a species has another form among the waters.", "free_energies": "All methods share the terms for nuclear motion: a rigid rotor with B3LYP-D4's unscaled harmonic vibrations, from differences of its forces, with Grimme's free-rotor entropy for modes under about 100 cm⁻¹. Small imaginary wavenumbers, which waters' nearly free turns often give, count as real. The terms include the spin's multiplicity and the symmetry number, which for a complex and its clusters is that of its donors on the nearest ideal polyhedron, halved if it's chiral and its ligand isn't. A linear complex has the whole molecule's, if that is larger. Other forms, conformers and orbital degeneracy aren't counted. Solutes are at 1 mol/L, and water is the pure liquid.", "energies": "Final energies are single points by PySCF, in the def2-TZVPD basis with density fitting, in SMD's continuum of water at 25 °C, with SMD18's radii for Br and I and at least 2 Å for each metal. Elements past Kr have def2's scalar-relativistic core potentials, and there is no other relativity, no spin–orbit coupling and no counterpoise correction. The second continuum is C-PCM, with 1.2 times the van der Waals radii (1.32 Å for H, and at least 2.4 Å for metals) and no surface tensions. The values in a vacuum are on the same structures. There most ions with two or more negative charges don't bind their last electrons, which only the basis holds in. CCSD(T) is a composite estimate of its basis limit in a vacuum, with ωB97M-V's solvation energy added: Hartree–Fock in quadruple zeta, MP2's correlation extrapolated from triple and quadruple zeta (both by PySCF), and Psi4's DLPNO-CCSD(T) less its local MP2 in triple zeta, with its normal cut-offs, but for a tight one on pairs and looser ones on triples. The bases are jun-cc-pV(n+d)Z for H, B to F and Al to Cl, cc-pwCVnZ for the d block, and aug-cc-pwCVnZ less its highest diffuse shell for the heavier p block, with core potentials from Cu on. The d block's outer cores and the heavier p block's d shells are correlated, and other cores are frozen. On 14 small reactions of ours, the local approximation was 0.014 eV (0.6% of their mean size) from canonical CCSD(T) on average, and at most 0.04 eV (3%), and bound every complex a little too weakly.", "water": "With outer waters, a water molecule's chemical potential is the step from (H₂O)₁₂ to (H₂O)₁₃, by the means of about 16 searches of each. Without them, it's that of one molecule in the continuum, at 55.34 mol/L.", "properties": "Charges, spins and Wiberg's bond orders are of ωB97M-V's orbitals in SMD, in intrinsic atomic orbitals that are built on the free atoms' Hartree–Fock orbitals. The frontier levels are that calculation's too, where the lowest empty one is often a diffuse state, and the dipole is about the centre of mass.", "tests": "Of 464 species that were searched again with twice the starts, 13 came out over 14 kJ/mol lower with outer waters, which is 2.5 powers of ten in a constant, and 13 as much higher. The largest fall was 25 kJ/mol. Of 925 searches of outer waters on ions that had several, 1 ended over 25 kJ/mol above their middle one, or the lower of two. Such a stray is left out, but wouldn't be noticed in a complex with a ligand, which nearly always has only one. In 189 reactions with no outer waters, ωB97M-V/def2-QZVPPD was 2.9 kJ/mol from the main method on average (4.2% of their free energies' mean size). In 189 reactions with no outer waters, ωB97M-V by Psi4 was 0.9 kJ/mol from the main method on average (1.3% of their free energies' mean size).", "runs": "The runs below include those on rival forms, whose warnings needn't apply to the forms that are used."}, "results": [{"model": "with 12 outer waters", "equation": "[Zn(H₂O)₆]²⁺ + C₃H₆NO₂⁻ ⇌ [Zn(C₃H₆NO₂)(H₂O)₄]⁺ + 2 H₂O", "known_error": "Against 553 binding constants that were measured, or follow from measured constants, ωB97M-V's values with 12 outer waters were 2.5 powers of ten off on average (50% of their mean size), with a mean error of +1.8. The other methods' average misses were: PBE0-D3(BJ) 3.3, r²SCAN-D4 2.9, CCSD(T) 2.5 (on 131). Between like-charged cases that differ only in the ion or the ligand, the 2741 changes were off by 67% of their measured mean size, and 92% of the 1754 of a power of ten or more had the right sign. Within one oxidation state, the 2708 changes were off by 67% of their measured mean size, and 92% of the 1736 of a power of ten or more had the right sign. The check of ωB97M-V, whose marks were 2 powers of ten, 50% and 85%, was missed. For the 172 with a ligand that we class, like this one, as binding by two donors, the mean error was +2.3, with a standard deviation of 1.8. For the 137 with this case's charges, the mean error was +1.3, with a standard deviation of 2.0. For the 45 with this ion, the mean error was +2.7, with a standard deviation of 2.1. For the 2 with this ligand, the mean error was +3.1.", "scatter": "Independent searches of one solute's outer waters scatter by about 6 kJ/mol, which here is a standard deviation of about 1.3 in the value.", "log₁₀ K of binding": {"ωB97M-V": 7.8, "PBE0-D3(BJ)": 8.6, "r²SCAN-D4": 7.1, "CCSD(T)": 8.7}, "agreement": "The 4 methods agree in sign, and span 1.6, or 21% of ωB97M-V's value. They share the structures and the model of the water, whose errors aren't in that spread."}, {"model": "with no outer waters", "equation": "[Zn(H₂O)₆]²⁺ + C₃H₆NO₂⁻ ⇌ [Zn(C₃H₆NO₂)(H₂O)₄]⁺ + 2 H₂O", "known_error": "Against 553 binding constants that were measured, or follow from measured constants, ωB97M-V's values with no outer waters were 9.3 powers of ten off on average (185% of their mean size), with a mean error of +9.3. The other methods' average misses were: PBE0-D3(BJ) 10.0, r²SCAN-D4 10.1, LC-ωPBE-D3(BJ) 10.4, CCSD(T) 9.1 (on 188). Between like-charged cases that differ only in the ion or the ligand, the 2741 changes were off by 121% of their measured mean size, and 93% of the 1754 of a power of ten or more had the right sign. Within one oxidation state, the 2708 changes were off by 120% of their measured mean size, and 93% of the 1736 of a power of ten or more had the right sign. The check of ωB97M-V, whose marks were 2 powers of ten, 50% and 85%, was missed. For the 172 with a ligand that we class, like this one, as binding by two donors, the mean error was +9.8, with a standard deviation of 4.6. For the 137 with this case's charges, the mean error was +7.7, with a standard deviation of 4.2. For the 45 with this ion, the mean error was +8.0, with a standard deviation of 5.3. For the 2 with this ligand, the mean error was +9.5.", "log₁₀ K of binding": {"ωB97M-V": 12.9, "PBE0-D3(BJ)": 13.6, "r²SCAN-D4": 12.8, "LC-ωPBE-D3(BJ)": 14.4, "CCSD(T)": 13.8}, "agreement": "The 5 methods agree in sign, and span 1.6, or 12% of ωB97M-V's value. They share the structures and the model of the water, whose errors aren't in that spread.", "in_another_continuum": {"ωB97M-V in C-PCM": 16.6}}], "free_energy's_parts_kJ_per_mol": {"ωB97M-V energy in a vacuum": -801.3, "ωB97M-V SMD solvation": 733.5, "B3LYP-D4 nuclear motion, with spin and symmetry": -5.6, "total with no outer waters": -73.4, "ωB97M-V change to the model with outer waters": 28.9, "total with 12 outer waters": -44.5}, "species": [{"species": "[Zn(H₂O)₆]²⁺", "spin": "singlet", "coordination_number": 6, "shape": "octahedral", "bonds_to_the_centre": [{"donor": "H₂O", "B3LYP-D4_lengths_Å": [2.12, 2.12, 2.121, 2.125, 2.128, 2.128], "ωB97M-V_bond_orders": [0.11, 0.11, 0.11, 0.11, 0.11, 0.11]}], "ωB97M-V_charges_e": {"Zn": 1.58, "H₂O, on average": 0.07}, "most_positive_proton": {"on": "O", "ωB97M-V_charge_e": 0.436, "B3LYP-D4_bond_length_Å": 0.971}, "ωB97M-V_levels_eV": {"highest filled": -12.048, "lowest empty": 0.319}, "ωB97M-V_dipole_D": 6.14, "ωB97M-V_SMD_solvation_energy_kJ_per_mol": -912.2, "CCSD_T1_diagnostic": 0.0096, "B3LYP-D4_zero_point_energy_kJ_per_mol": 382.4, "B3LYP-D4_symmetric_stretch_of_the_bonds_to_the_centre_cm⁻¹": 347, "symmetry_number": 24, "searched": {"relaxations by the learned potential": 264, "constitutions ranked by DFT": 9, "forms that DFT began to relax": 6}, "other_forms": [{"form": "[Zn(H₂O)₅]²⁺", "spin": "singlet", "shape": "trigonal bipyramidal", "donors": {"H₂O": 5}, "free_energy_above_it_with_no_outer_waters_kJ_per_mol": {"ωB97M-V": 15.4, "PBE0-D3(BJ)": 12.4, "r²SCAN-D4": 18.5, "LC-ωPBE-D3(BJ)": 10.0}}], "its_clusters_with_outer_waters": [{"hydrogen_bonds_given_to_the_outer_waters": 12, "hydrogen_bonds_taken_from_them": 5, "ωB97M-V_charge_on_them_e": 0.56, "B3LYP-D4_bonds_to_the_centre_Å": {"H₂O": [2.102, 2.126, 2.15, 2.161, 2.169, 2.171]}, "ωB97M-V_chemical_potential_less_that_with_no_outer_waters_kJ_per_mol": -14.2}, {"hydrogen_bonds_given_to_the_outer_waters": 12, "hydrogen_bonds_taken_from_them": 5, "ωB97M-V_charge_on_them_e": 0.54, "B3LYP-D4_bonds_to_the_centre_Å": {"H₂O": [2.125, 2.137, 2.139, 2.141, 2.162, 2.184]}, "ωB97M-V_chemical_potential_less_that_with_no_outer_waters_kJ_per_mol": -15.3}, {"hydrogen_bonds_given_to_the_outer_waters": 11, "hydrogen_bonds_taken_from_them": 4, "ωB97M-V_charge_on_them_e": 0.56, "B3LYP-D4_bonds_to_the_centre_Å": {"H₂O": [2.119, 2.123, 2.126, 2.138, 2.162, 2.198]}, "ωB97M-V_chemical_potential_less_that_with_no_outer_waters_kJ_per_mol": -17.9}]}, {"species": "C₃H₆NO₂⁻", "spin": "singlet", "most_positive_proton": {"on": "N", "ωB97M-V_charge_e": 0.291, "B3LYP-D4_bond_length_Å": 1.022}, "ωB97M-V_most_negative_donor's_charge_e": -0.79, "ωB97M-V_levels_eV": {"highest filled": -9.095, "lowest empty": 1.22}, "ωB97M-V_dipole_D": 9.44, "ωB97M-V_SMD_solvation_energy_kJ_per_mol": -305.9, "CCSD_T1_diagnostic": 0.0151, "B3LYP-D4_zero_point_energy_kJ_per_mol": 247.6, "symmetry_number": 1, "searched": {"relaxations by the learned potential": 176, "constitutions ranked by DFT": 1, "forms that DFT began to relax": 3}, "its_clusters_with_outer_waters": [{"hydrogen_bonds_given_to_the_outer_waters": 0, "hydrogen_bonds_taken_from_them": 6, "ωB97M-V_charge_on_them_e": -0.46, "ωB97M-V_chemical_potential_less_that_with_no_outer_waters_kJ_per_mol": -16.1}, {"hydrogen_bonds_given_to_the_outer_waters": 0, "hydrogen_bonds_taken_from_them": 7, "ωB97M-V_charge_on_them_e": -0.47, "ωB97M-V_chemical_potential_less_that_with_no_outer_waters_kJ_per_mol": -20.1}, {"hydrogen_bonds_given_to_the_outer_waters": 0, "hydrogen_bonds_taken_from_them": 5, "ωB97M-V_charge_on_them_e": -0.43, "ωB97M-V_chemical_potential_less_that_with_no_outer_waters_kJ_per_mol": -13.7}]}, {"species": "[Zn(C₃H₆NO₂)(H₂O)₄]⁺", "spin": "singlet", "coordination_number": 6, "shape": "octahedral", "opposite_each_other": ["H₂O and H₂O", "H₂O and amine N of C₃H₆NO₂", "H₂O and carboxyl O of C₃H₆NO₂"], "bonds_to_the_centre": [{"donor": "carboxyl O of C₃H₆NO₂", "B3LYP-D4_lengths_Å": [2.067], "ωB97M-V_bond_orders": [0.13]}, {"donor": "amine N of C₃H₆NO₂", "B3LYP-D4_lengths_Å": [2.108], "ωB97M-V_bond_orders": [0.16]}, {"donor": "H₂O", "B3LYP-D4_lengths_Å": [2.146, 2.154, 2.172, 2.205], "ωB97M-V_bond_orders": [0.11, 0.1, 0.1, 0.09]}], "ωB97M-V_charges_e": {"Zn": 1.55, "C₃H₆NO₂": -0.8, "H₂O, on average": 0.06}, "most_positive_proton": {"on": "O", "ωB97M-V_charge_e": 0.433, "B3LYP-D4_bond_length_Å": 0.971}, "ωB97M-V_levels_eV": {"highest filled": -9.9, "lowest empty": 0.425}, "ωB97M-V_dipole_D": 19.79, "ωB97M-V_SMD_solvation_energy_kJ_per_mol": -423.0, "CCSD_T1_diagnostic": 0.0122, "B3LYP-D4_zero_point_energy_kJ_per_mol": 511.7, "symmetry_number": 1, "searched": {"relaxations by the learned potential": 220, "constitutions ranked by DFT": 32, "forms that DFT began to relax": 9}, "other_forms": [{"form": "[Zn(C₃H₆NO₂)(H₂O)₃]⁺", "spin": "singlet", "shape": "trigonal bipyramidal", "donors": {"amine N of C₃H₆NO₂": 1, "carboxyl O of C₃H₆NO₂": 1, "H₂O": 3}, "free_energy_above_it_with_no_outer_waters_kJ_per_mol": {"ωB97M-V": 5.6, "PBE0-D3(BJ)": 1.9, "r²SCAN-D4": 7.5, "LC-ωPBE-D3(BJ)": -0.4}}], "B3LYP-D4_harmonic_wavenumbers_cm⁻¹": "22i 46 59 66 75 92 101 108 113 123 131 143 146 162 199 216 238 248 267 274 294 318 382 387 399 414 420 448 489 544 549 558 561 574 696 769 855 931 1020 1024 1076 1135 1236 1318 1356 1377 1414 1444 1456 1580 1581 1582 1582 1591 1621 3042 3076 3128 3145 3486 3554 3748 3751 3751 3754 3824 3825 3830 3830", "B3LYP-D4_atoms_Å": "Zn 0.000 0.000 0.000; N -1.765 -1.131 -0.216; C -2.235 -1.041 -1.617; C -3.318 0.032 -1.756; C -1.060 -0.716 -2.566; O -0.016 -0.178 -2.060; O -1.206 -0.959 -3.779; H -2.514 -0.878 0.433; H -1.510 -2.096 0.009; H -2.647 -2.010 -1.939; H -3.666 0.090 -2.797; H -4.179 -0.216 -1.117; H -2.933 1.020 -1.460; O 1.237 -1.813 0.212; O 1.792 1.177 -0.105; O 0.146 0.033 2.149; O -0.992 1.929 0.129; H 2.044 -1.687 0.737; H 1.546 -2.142 -0.648; H 2.419 1.019 0.619; H 2.297 1.016 -0.919; H 0.079 -0.844 2.561; H -0.542 0.569 2.577; H -1.894 1.898 0.485; H -0.523 2.583 0.671", "its_clusters_with_outer_waters": [{"hydrogen_bonds_given_to_the_outer_waters": 9, "hydrogen_bonds_taken_from_them": 5, "ωB97M-V_charge_on_them_e": 0.26, "B3LYP-D4_bonds_to_the_centre_Å": {"carboxyl O of C₃H₆NO₂": [2.094], "amine N of C₃H₆NO₂": [2.121], "H₂O": [2.12, 2.152, 2.19, 2.242]}, "ωB97M-V_chemical_potential_less_that_with_no_outer_waters_kJ_per_mol": -21.6}], "the_first_cluster's_B3LYP-D4_atoms_Å": "Zn 0.000 0.000 0.000; N -1.584 -1.070 -0.919; C -1.857 -0.517 -2.264; C -3.054 0.438 -2.236; C -0.609 0.193 -2.819; O 0.361 0.408 -2.022; O -0.596 0.536 -4.022; H -2.442 -1.116 -0.363; H -1.255 -2.034 -1.000; H -2.079 -1.335 -2.969; H -3.244 0.839 -3.240; H -3.954 -0.099 -1.901; H -2.870 1.277 -1.550; O 1.407 -1.740 -0.129; O 1.752 1.233 0.454; O -0.103 -0.541 2.047; O -1.157 1.792 0.283; H 2.036 -1.634 0.617; H 1.941 -1.630 -0.961; H 2.439 0.696 0.890; H 2.156 1.647 -0.352; H -0.614 -1.378 2.188; H -0.502 0.143 2.649; H -1.997 1.582 0.770; H -0.679 2.409 0.875; O -1.507 -2.853 2.192; H -1.049 -3.371 1.476; H -1.487 -3.405 2.988; O 2.648 -0.848 2.175; H 3.106 -1.282 2.910; H 1.703 -0.775 2.436; O 0.547 3.070 2.100; H 1.182 2.516 1.588; H 0.890 3.975 2.078; O -1.099 1.415 3.603; H -0.521 2.129 3.255; H -0.916 1.337 4.569; O 4.779 0.492 -1.828; H 5.088 0.335 -0.923; H 4.169 1.265 -1.759; O -3.275 1.193 1.868; H -2.656 1.235 2.629; H -3.454 0.233 1.728; O 1.556 2.293 -4.172; H 2.157 1.998 -4.873; H 0.816 1.634 -4.171; O 2.621 -1.144 -2.466; H 3.436 -0.632 -2.255; H 1.912 -0.468 -2.514; O -0.187 -3.937 0.111; H 0.486 -3.221 -0.003; H 0.317 -4.754 0.238; O -0.670 1.061 6.299; H 0.267 1.006 6.545; H -1.024 1.776 6.852; O -3.692 -1.471 1.302; H -2.989 -2.050 1.683; H -4.534 -1.895 1.523; O 2.823 2.426 -1.746; H 2.346 2.372 -2.617; H 3.064 3.358 -1.633"}], "run_times": ["a search by a learned potential (OrbMol-v2, with a cheap continuum), with single points by B3LYP-D4 in C-PCM water in PySCF, 3 runs (3 to 22 atoms): 18 to 226 s each on 8 vCPUs (AMD EPYC).", "relaxation of the likeliest forms by B3LYP-D4 in C-PCM water, in PySCF, 2 runs (19 to 28 atoms): 412 to 818 s each on 8 vCPUs (AMD EPYC).", "a search by a learned potential (OrbMol-v2, with a cheap continuum), with single points and forces by B3LYP-D4 in C-PCM water in PySCF (19 atoms): 164 s on 8 vCPUs (AMD EPYC).", "relaxation of the likeliest forms by B3LYP-D4 in C-PCM water, in PySCF, 2 runs (3 to 12 atoms): 17 to 123 s each on 4 vCPUs (AMD EPYC).", "vibrations by B3LYP-D4 in C-PCM water, in PySCF, 2 runs (3 to 12 atoms): 5 to 163 s each on 4 vCPUs (AMD EPYC, Intel Xeon).", "def2-TZVPD single points in PySCF, in four functionals in SMD water, and in ωB97M-V also in C-PCM and a vacuum, 9 runs (3 to 25 atoms): 11 to 727 s each on 4 vCPUs (AMD EPYC, Intel Xeon).", "vibrations by B3LYP-D4 in C-PCM water, in PySCF, 4 runs (16 to 25 atoms): 155 to 652 s each on 16 vCPUs (AMD EPYC, Intel Xeon).", "a search of outer waters by a learned potential (OrbMol-v2, with a cheap continuum), 7 runs (48 to 61 atoms): 738 to 1,092 s each on 32 vCPUs (AMD EPYC, Intel Xeon).", "relaxation with outer waters by B3LYP-D4 in C-PCM water, in PySCF, 7 runs (48 to 61 atoms): 625 to 1,155 s each on 16 vCPUs (AMD EPYC).", "vibrations with outer waters by B3LYP-D4 in C-PCM water, in PySCF, 12 runs (48 to 61 atoms): 1,630 to 2,481 s each on 32 vCPUs (AMD EPYC, Intel Xeon).", "def2-TZVPD single points in PySCF, in three functionals in SMD water, 6 runs (48 to 55 atoms): 657 to 1,275 s each on 16 vCPUs (AMD EPYC, Intel Xeon).", "a search by a learned potential (OrbMol-v2, with a cheap continuum), with single points and forces by B3LYP-D4 in C-PCM water in PySCF (28 atoms): 671 s on 16 vCPUs (Intel Xeon).", "def2-TZVPD single points in PySCF, in four functionals in SMD water, and in ωB97M-V also in C-PCM and a vacuum, 2 runs (28 atoms): 609 to 637 s each on 8 vCPUs (AMD EPYC).", "def2-TZVPD single points in PySCF, in three functionals in SMD water (61 atoms): 896 s on 32 vCPUs (AMD EPYC)."]}